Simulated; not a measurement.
{"formula": "BiCuS2", "space_group": "R-3m", "property": "orbital make-up of the electronic states", "method": {"name": "r²SCAN+rVV10, with Löwdin's projections of the states", "program": "our DFT code", "known_error": "In our tests on 61 crystals, our DFT code and VASP agreed within 0.05 eV on a centre and 1 point on a share nine times in ten, but another choice of orbitals often changes a share by 10 to 60% of itself, and typically moves a centre by 0.1 eV, or by 0.3 for an early metal's d and 0.7 for a metal's p."}, "notes": ["Our DFT code projects the states on free atoms' orbitals, made orthogonal by Löwdin's method, and our own script averages over energy, so counts and shares are approximate.", "A shell's centre is the mean energy of the middle 80% of its filled states, over all its element's atoms, and its marks are the means around their 10% and 90% points. Its count includes its share of the bonds, so a formally empty shell has one too.", "Energies are from the valence-band top, and states are counted down to −12 eV, or −17 for Bi 6s, Bi 6p and S 3p. A shell may have gaps between its marks, so its centre is a mean and needn't be a level. Weight in a distant band can pull a mark far out, and the centre too.", "The shares of the highest filled and the lowest empty state are means over any states that are degenerate with them. Those within 0.3 eV can differ, since a flatter band nearby can outweigh that state.", "The rest of the states lies in shells that aren't named, such as most elements' outer s, or in no orbital, as between the atoms. Most metals' empty p shells aren't projected on, so their neighbours' counts and shares take in part of that weight.", "These states are calculated without spin–orbit coupling, which would split Bi 6p.", "The remaining notes are on the crystal's structure and ground state.", "r²SCAN+rVV10 puts Cu's and Ag's filled d levels too high, so such a compound's gap is typically 0.6 to 1.1 eV too narrow, and can close.", "With spin–orbit coupling a gap in r²SCAN+rVV10 is usually too narrow, so it needn't be nearer the real one than the gap without."], "structure": {"cell": {"a": 4.152, "c": 21.468}, "sites": [["Bi", "3a", 0, 0, 0], ["Cu", "3b", 0, 0, 0.5], ["S", "6c", 0, 0, 0.4021]], "relaxed_in": "r²SCAN+rVV10", "starting_structure": "a calculated one from the Alexandria database"}, "values": {"filled_shells": {"Bi 6s": {"electrons_per_atom": 2.0, "centre_eV": -10.12, "lower_mark_eV": -13.9, "upper_mark_eV": -2.6}, "Bi 6p": {"electrons_per_atom": 2.1, "centre_eV": null, "lower_mark_eV": null, "upper_mark_eV": -1.6}, "Cu 3d": {"electrons_per_atom": 9.7, "centre_eV": -1.43, "lower_mark_eV": -3.0, "upper_mark_eV": -0.7}, "S 3p": {"electrons_per_atom": 4.8, "centre_eV": -2.91, "lower_mark_eV": -5.3, "upper_mark_eV": -0.6}}, "shares_within_0.3_eV_of_the_valence_band_top_percent": {"S 3p": 56, "Cu 3d": 32, "Bi 6s": 8, "Bi 6p": 1, "the rest": 3}, "shares_within_0.3_eV_of_the_conduction_band_bottom_percent": {"Bi 6p": 74, "S 3p": 7, "Cu 3d": 2, "the rest": 17}, "shares_of_the_highest_filled_state_percent": {"S 3p": 59, "Cu 3d": 30, "Bi 6s": 9, "the rest": 2}, "shares_of_the_lowest_empty_state_percent": {"Bi 6p": 79, "S 3p": 3, "the rest": 18}}, "ground_state": {"method": "r²SCAN+rVV10", "program": "our DFT code", "energy_above_hull_meV_per_atom": 130, "magnetic_order": "none"}, "notes_on_the_results": {"notes": ["Part of Bi 6p lies far down, among the s bands, which pull its lower mark down to −12.3 eV, and can pull its centre too, which comes out at −4.68 eV, so neither is given as a value.", "The remaining notes are on the crystal's structure and ground state.", "The crystal lies 130 meV per atom above another structure of this formula, a measured one (COD 9003581) in space group Pnma."]}, "run_times": {"this_property": ["Our DFT code, r²SCAN+rVV10 single point with density of states (4 atoms, 7×7×7 k-mesh, 16×16×16 k-mesh for the density of states): 9 s on 16 vCPUs (AMD EPYC)."]}}